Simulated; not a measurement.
{"formula": "MgMn2WO6", "space_group": "P2_1/c", "property": "Bader charges", "method": {"name": "r²SCAN+U (U = 1.7 eV on Mn and 3 eV on W), with Bader's analysis of the density", "program": "our DFT code", "known_error": "In our tests on over 100 crystals, our DFT code's and VASP's mean charges of an element differed by 0.01 e in the median, and by about 0.3 e at most, in perchlorates, where our DFT code's match a calculation with all the electrons."}, "notes": ["A Bader charge is not an oxidation state: in a salt it's usually smaller, and in an alloy it also counts how the atoms share the space.", "Our own script averages the atoms' charges, and gives any maximum of the density on a bond between two like atoms of a non-metal or metalloid to those atoms.", "The values leave out spin–orbit coupling.", "The remaining notes are on the crystal's structure and ground state.", "In our tests on oxides of divalent Mn or Ni, the gap in r²SCAN with a U was mostly too narrow, by up to 1.8 eV.", "With spin–orbit coupling a gap in r²SCAN+U is usually too narrow, so it needn't be nearer the real one than the gap without.", "r²SCAN+U can choose the wrong magnetic order, or give one to a crystal that really has none."], "values": {"mean_charges_e": {"Mg": 1.77, "Mn": 1.55, "W": 3.21, "O": -1.35}, "mean_basin_volumes_Å3": {"Mg": 4.6, "Mn": 10.0, "W": 8.3, "O": 12.4}}, "structure": {"cell": {"a": 5.212, "b": 5.395, "c": 9.237, "beta": 124.37}, "sites": [["Mg", "2a", 0, 0, 0], ["Mn", "4e", 0.2578, 0.0499, 0.7472], ["W", "2d", 0.5, 0, 0.5], ["O", "4e", 0.1433, 0.0559, 0.2618], ["O", "4e", 0.2521, 0.6816, 0.0563], ["O", "4e", 0.3963, 0.2011, 0.0692]], "relaxed_in": "r²SCAN+U (U = 1.7 eV on Mn and 3 eV on W)", "starting_structure": "a calculated one from the Open Quantum Materials Database"}, "ground_state": {"method": "r²SCAN+U", "program": "our DFT code", "energy_above_hull_meV_per_atom": 22, "magnetic_order": "antiferromagnetic"}, "run_times": {"this_property": ["Our DFT code, r²SCAN+U single point with Bader charges (20 atoms, 200 k-points, spin-polarised): 65 s on 16 vCPUs (AMD EPYC)."]}}